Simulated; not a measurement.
{"formula": "In4GeSb2Te", "space_group": "I-42m", "property": "relaxed structure and formation energy", "method": {"name": "r²SCAN+rVV10", "program": "dft", "known_error": "On compounds with a large volume per atom in our tests, it missed measured formation enthalpies by 0.06 eV per atom and volumes by 1.7% on average."}, "notes": ["A learned potential took the relaxation's first steps, and DFT finished it. No distortion of lower symmetry was looked for, except any that an order of spins or orbitals brings, so the crystal may be unstable against one.", "The values with spin–orbit coupling rest on a further run, with no atom moved. All the others leave it out.", "The hull is built from a list of measured and predicted phases of these elements, in the same method. Most of those were relaxed by a learned potential and then loosely by DFT, which in a few left the potential's cell as it was.", "Our list of phases has no other structure of this formula, so none was compared.", "The relaxed crystal is itself among the listed phases, one from the Materials Project.", "Without spin–orbit coupling, a narrow gap in r²SCAN+rVV10 of a compound of Sb, Te, Hg or Tl can be too wide as well as too narrow.", "With spin–orbit coupling a gap in r²SCAN+rVV10 is usually too narrow, so it needn't be nearer the real one than the gap without."], "caution": "Some of these results are doubtful; see the notes after them.", "structure": {"cell": {"a": 6.443, "c": 12.898}, "sites": [["In", "8i", 0.2283, 0.2283, 0.1226], ["Ge", "2a", 0, 0, 0], ["Sb", "4d", 0, 0.5, 0.25], ["Te", "2b", 0, 0, 0.5]], "relaxed_in": "r²SCAN+rVV10", "before_relaxation": {"source": "a calculated one from the Materials Project", "space_group": "I-42m", "cell": {"a": 6.563, "c": 13.114}, "sites": [["In", "8i", 0.2289, 0.2289, 0.1226], ["Ge", "2a", 0, 0, 0], ["Sb", "4d", 0, 0.5, 0.25], ["Te", "2b", 0, 0, 0.5]]}}, "values": {"formation_energy_eV_per_atom": -0.204, "energy_above_hull_meV_per_atom": 6, "cohesive_energy_eV_per_atom": 3.05, "band_gap_eV": 0.14, "gap_is_direct": true, "least_direct_gap_eV": 0.14, "density_g_per_cm3": 5.6, "volume_Å3_per_atom": 33.47, "magnetic_order": "none", "formation_energy_with_spin_orbit_eV_per_atom": -0.205, "band_gap_with_spin_orbit_eV": 0.0, "dimensions_of_bonding": 3, "is_polar": false, "nearest_neighbours_Å": {"In–Ge": 2.61, "In–Sb": 2.82, "In–Te": 2.94}, "neighbours": {"In": "1 Ge at 2.61 Å, 2 Sb at 2.82 Å and 1 Te at 2.94 Å", "Ge": "4 In at 2.61 Å [tetrahedron]", "Sb": "4 In at 2.82 Å [tetrahedron]", "Te": "4 In at 2.94 Å [TeIn₄ tetrahedron, angles 107 to 115°]"}, "lowest_mixture_of_other_formulas": [{"formula": "InSb", "space_group": "F-43m", "share_of_atoms": 0.5, "formation_energy_eV_per_atom": -0.201, "structure_is_from": "the Materials Project"}, {"formula": "In4Te3", "space_group": "Pnnm", "share_of_atoms": 0.292, "formation_energy_eV_per_atom": -0.377, "structure_is_from": "the Materials Project"}, {"formula": "Ge", "share_of_atoms": 0.125}, {"formula": "In", "share_of_atoms": 0.083}], "energy_above_that_mixture_meV_per_atom": 6}, "notes_on_the_results": {"notes": ["With a gap as narrow as this crystal's, r²SCAN+rVV10 can put the wrong valley lowest, as it does in Ge.", "The formation energy is relative to fcc In, diamond Ge, rhombohedral Sb and trigonal Te.", "No moments survive from a start with parallel spins.", "The band gap is direct, at Γ.", "With spin–orbit coupling it has no gap, as the valence and conduction bands touch."]}, "run_times": {"relaxation_and_ground_state": ["The learned potential PET-MAD, first guess at the structure, which DFT may not use (8 atoms): 11 s on 4 vCPUs (AMD EPYC).", "r²SCAN+rVV10 single point, 5 runs (8 atoms): from 8 s (75 k-points, light settings) to 51 s (32 k-points, spin-polarised) on 4 vCPUs (AMD EPYC), summing to 1.8 min.", "r²SCAN+rVV10 relaxation (8 atoms, 147 k-points, 5 steps): 50 s on 16 vCPUs (Intel Xeon).", "r²SCAN+rVV10 single point with band energies (8 atoms, 5×5×5 k-mesh, bands at 61 k-points): 11 s on 16 vCPUs (AMD EPYC).", "r²SCAN+rVV10 single point with band energies, 3 runs (8 atoms, 5×5×5 k-mesh): from 17 s (bands at 10 k-points) to 20 s (bands at 11 k-points) on 4 vCPUs (AMD EPYC), summing to 55 s.", "r²SCAN+rVV10+SOC single point with band energies, 2 runs (8 atoms, 75 k-points): 21 s (bands at 8 k-points) and 2.9 min (with a search for the band edges) on 16 vCPUs.", "Together these used 80 vCPU-minutes."]}}